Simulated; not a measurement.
{"formula": "Cu2CoSnS4", "space_group": "I-42m", "property": "the optical frequencies, with the atoms that move in each", "method": {"name": "lattice dynamics at Γ, starting from the crystal as relaxed in r²SCAN", "program": "our DFT code", "run_in": "r²SCAN", "as_run": ["Our DFT code calculated the vibrations at Γ from displacements in r²SCAN, for the relaxed crystal, in its magnetic order and averaged over that order's domains."], "in_general": "The harmonic frequencies at the zone centre of the primitive cell are calculated in the ground state's own method and magnetic order, for a metal or an insulator. They leave out the longitudinal shift, anharmonicity and the rest of the zone, so they can't show that a crystal is stable. Against 15 or more crystals' measurements, r²SCAN's and HSE06's highest frequency was typically 2 or 3% off, more if soft. Our DFT code gives the force constants, or VASP the forces on displaced atoms, from which our own scripts take them. The scripts impose the crystal's symmetry and the acoustic sum rule, and find the modes."}, "notes": ["Our DFT code calculated the vibrations at Γ from displacements in r²SCAN, for the relaxed crystal, in its magnetic order and averaged over that order's domains."], "structure": {"cell": {"a": 5.382, "c": 10.712}, "sites": [["Cu", "4d", 0, 0.5, 0.25], ["Co", "2a", 0, 0, 0], ["Sn", "2b", 0, 0, 0.5], ["S", "8i", 0.2369, 0.2369, 0.1315]], "relaxed_in": "r²SCAN", "starting_structure": "a measured one from the Crystallography Open Database"}, "values": {"lowest_optical_vibration_at_Γ_in_cm⁻¹": 83, "highest_vibration_at_Γ_without_the_longitudinal_shift_in_cm⁻¹": 343}, "notes_on_the_results": {"notes": ["Optical vibrations at Γ in cm⁻¹, each with the element that has the largest share of its kinetic energy: 83 (×2, 48% Cu), 89 (91% Cu), 109 (×2, 63% Cu), 111 (48% Sn), 158 (68% Cu), 168 (×2, 38% Co), 253 (×2, 73% S), 282 (100% S), 288 (100% S), 305 (91% S), 306 (×2, 78% S), 312 (59% S), 316 (100% S), 329 (×2, 83% S), 343 (86% S). In a polar crystal these are the transverse frequencies.", "Each element's frequency in cm⁻¹, if one of its atoms moved in every primitive cell, all in step, with the other atoms held, as a root mean square over sites and directions: Cu 134, Co 194, Sn 164 and S 280. The root mean square of all the frequencies at Γ, with the three acoustic ones as zero, is 227 cm⁻¹."]}, "run_times": {"this_calculation": ["Our DFT code, r²SCAN finite-difference Γ-point phonons with their ground state (16 atoms, 128 k-points, spin-polarised): 30 min on 16 vCPUs (AMD EPYC)."]}}